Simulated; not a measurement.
{"film": "amorphous In–Ga–Zn oxide (In:Ga:Zn = 1:3:2)", "defect": "two H in an oxygen vacancy", "method": "Plane-wave PAW DFT in VASP 6.6.1, with the potentials In_d, Ga_d_GW, Zn, O and H, at 450 eV, in a periodic amorphous cell of about 72 metal atoms, made self-consistent at the one k-point (¼, ¼, ¼). Each run begins with a rough one in PBEsol, which in a charged cell gives a BRMIX warning, as it starts from neutral atoms. Every run is a single point at a structure that r²SCAN relaxed in our DFT code, in a cell that a learned potential had quenched. A defect's structure is a minimum from a search about one site. It needn't be the lowest there, nor its charge the stable one. The cell has one defect for about 100 O, and a uniform background cancels any charge. Its O are matched to the perfect film's by the least movement, which also names any vacant site, and a distance from the defect is from the nearest of that site and its H. r²SCAN and LAK are meta-GGAs, and HSE06 is a screened hybrid. A quadrupole coupling, as NMR sees it, is C_Q = eQV_zz/h, where V_zz is the largest principal value in size of the electric field gradient at the nucleus, with the atoms at rest and no spin. η is that tensor's asymmetry, from 0 to 1, and near 1 the sign of C_Q means little. Q is 2.85783 for ²H, −25.58 for ¹⁷O, 772 for ¹¹⁵In, 107 for ⁷¹Ga and 122 for ⁶⁷Zn, in mb (Pyykkö, Mol. Phys. 116, 1328, 2018), the last good to 8%. The cores are frozen, so their polarisation is left out. The atoms described are any H, any hydroxyl's O, the nearest metal to any H on metal and, where electrons are trapped, the nearby metal or pair of metals whose spheres gain most s electrons in r²SCAN. Beside an H, those must also match the metals that hold the electrons in our DFT code. If that leaves no O or no metal, the most changed one is added, which is that within 4 Å whose 1s level the defect moves most, up or down. In, Ga and Zn count as bonded to O within 2.65, 2.35 and 2.5 Å, and to H within 2.45, 2.2 and 2.25, and H to O within 1.3.", "film's_making": "The film is modelled by 8 cubic, periodic and stoichiometric cells of 168 atoms, with no surface and no hydrogen of their own. A learned potential cooled each from a melt, at 10 K/ps from 1,900 to 700 K, at no pressure. r²SCAN relaxed the cells to zero pressure, though a cube keeps a shear stress of about 1 GPa, and aged them: it put a vacancy (neutral, and +2) or a proton at each O, or a hydride beside each metal atom, relaxed, undid that and relaxed again, and kept any form that was over 0.04 eV lower with no O–O or metal–metal bond. A wider search can still find lower ones. A sputtered or ALD film isn't made so, and its structure may differ.", "known_errors": "Against PySCF's r²SCAN with all electrons in 11 small molecules, the gradients at In, Ga and Zn were on average 10 to 12% too small with the usual potentials, and 2 to 4% with semicore ones, which free the next s and p shells. With either they were about 4% too small at O, and 3% too large at H. In four cells of amorphous InGaZnO₄, semicore potentials raised In's by 10%, Ga's by 9% and Zn's by 4%. No value here is corrected for that. In five defects' cells with the usual potentials, a cutoff of 600 eV or four k-points moved an element's in r²SCAN by under 1% on average. No larger cell was tried, and no second code has repeated a film.", "lab_check": "Against seven measured couplings of Zn, Ga and O in crystalline oxides and hydroxides, r²SCAN's median miss was 20%, which misses our bar of 15%, LAK's 20% and HSE06's 18%. r²SCAN's were 20 to 26% too small at three Ga, 43% at the one Zn, and up to 17% too large at three O. With semicore potentials, which we tried afterwards, its median miss was 18%. We found none at In or H, or in a film.", "series": "Quadrupole couplings: pairs of H in oxygen vacancies in amorphous In–Ga–Zn oxide (In:Ga:Zn = 1:3:2)", "cell": {"name": "cell 6, site 122", "atoms_with_no_defect": "In12 Ga36 Zn24 O96", "side_Å": 12.77, "film's_density_g/cm³": 5.48}, "charge": "+2", "hydrogen_is": "one H on metal and a hydroxyl", "metals_about_the_vacant_site_in_the_perfect_film": "Ga2Zn2", "atoms_within_4_Å_of_the_defect_or_described_below,_by_their_numbers_in_this_cell,_xyz_in_Å": "the vacant site: -0.20 -0.65 0.24; H 167: 0.00 0.00 0.00; H 168: 0.76 1.63 1.98; O 112: 1.72 1.61 1.71; Zn 50: -1.15 -0.64 1.45; Ga 34: 1.50 0.30 0.27; O 81: -0.82 1.07 2.21; Zn 60: -1.36 -0.01 -1.56; O 135: 0.07 -2.29 1.63; O 160: -2.34 -1.05 0.02; O 84: -0.44 -1.83 -1.69; Ga 21: -0.26 -2.88 -0.21; Zn 71: 2.79 1.36 3.39; Zn 54: -0.48 1.14 4.12; O 87: 1.19 2.23 4.48; O 105: -0.67 3.40 0.55; O 108: 1.90 1.65 -0.94; Zn 48: 2.09 3.23 0.27; Ga 13: -1.85 2.13 1.11; O 115: 2.54 -1.18 0.59; O 94: -2.19 1.73 -0.74; O 142: -0.05 0.60 -3.02; O 83: -2.24 -1.68 2.77; O 88: 0.11 -0.77 4.32; Ga 42: 1.08 1.97 -2.58; Ga 32: -0.16 4.90 1.43; Ga 30: 1.04 4.15 4.32; O 141: -0.33 4.68 3.27; O 137: 1.35 -3.85 -0.32; Zn 69: -2.87 -2.87 1.29; O 120: -1.62 -4.00 0.21; O 111: 1.57 4.98 0.76; In 5: 2.03 -3.28 1.67; Ga 24: 0.45 -2.03 -3.24; Ga 44: -0.67 -2.34 3.63; O 117: 4.30 0.25 2.31; Zn 66: -3.57 -1.54 -1.39; O 121: -1.80 2.53 4.81; O 152: 2.67 4.68 3.69", "nuclei": [{"nucleus": "²H of atom 167", "is": "an H on metal", "neighbours_(and_how_many_O_each_metal_has)": "Ga at 1.56 Å (3 O), Zn at 1.96 Å (4 O), Zn at 2.07 Å (5 O); nearest O at 2.53 and 2.56 Å", "C_Q_MHz": {"r²SCAN": 0.081, "LAK": 0.084, "HSE06": 0.081}, "η": {"r²SCAN": 0.29, "LAK": 0.29, "HSE06": 0.32}}, {"nucleus": "²H of atom 168", "is": "a hydroxyl's H", "neighbours_(and_how_many_O_each_metal_has)": "nearest O at 1.000 and 1.68 Å; its O has Ga at 1.96 Å (3 O), Zn at 2.01 Å (5 O), Zn at 2.20 Å (4 O)", "C_Q_MHz": {"r²SCAN": 0.196, "LAK": 0.194, "HSE06": 0.196}, "η": {"r²SCAN": 0.07, "LAK": 0.07, "HSE06": 0.07}}, {"nucleus": "¹⁷O of atom 112", "is": "a hydroxyl's O", "neighbours_(and_how_many_O_each_metal_has)": "Ga at 1.96 Å (3 O), Zn at 2.01 Å (5 O), Zn at 2.20 Å (4 O); H at 1.000 Å", "from_the_defect_Å": 1.0, "in_the_perfect_film": "Ga at 1.87 Å (4 O), Zn at 1.95 Å (5 O), Zn at 2.12 Å (4 O), Zn at 2.15 Å (4 O)", "moved_from_there_Å": 0.28, "in_the_perfect_film_in_r²SCAN": {"C_Q_MHz": 2.61, "η": 0.84}, "C_Q_MHz": {"r²SCAN": -3.51, "LAK": -3.8, "HSE06": -3.54}, "η": {"r²SCAN": 0.81, "LAK": 0.7, "HSE06": 0.85}}, {"nucleus": "⁷¹Ga of atom 34", "is": "the nearest metal to an H on metal", "neighbours": "O at 1.83, 1.86 and 1.96 Å; H at 1.56 Å; nearest metal Ga at 2.90 Å", "from_the_defect_Å": 1.56, "in_the_perfect_film": "O at 1.84, 1.85, 1.87 and 1.87 Å; nearest metal Zn at 2.91 Å", "moved_from_there_Å": 0.34, "in_the_perfect_film_in_r²SCAN": {"C_Q_MHz": 19.0, "η": 0.29}, "C_Q_MHz": {"r²SCAN": 26.7, "LAK": 26.9, "HSE06": 27.7}, "η": {"r²SCAN": 0.4, "LAK": 0.4, "HSE06": 0.4}}], "other_atoms_within_4_Å": {"columns": "the atom (and its neighbours), its distance from the defect in Å, C_Q in MHz in the perfect film in r²SCAN, the same here in r²SCAN, LAK and HSE06, and η here in r²SCAN", "rows": ["Zn 50 (4 O and 1 H, was 4 O) 1.53 22.0 -19.4 -19.6 -20.2 0.61", "O 81 (GaZn2) 1.68 -3.47 3.70 3.49 3.81 0.91", "Zn 60 (5 O and 1 H, was 5 O) 2.07 15.6 18.9 19.2 18.8 0.14", "O 135 (InGa2Zn) 2.17 -2.49 4.76 4.53 4.89 0.52", "O 160 (Zn4, was GaZn3) 2.18 3.46 -3.89 -3.69 -4.00 0.90", "O 84 (Ga2Zn, was Ga2Zn2) 2.27 4.08 5.02 -4.64 5.24 0.95", "Ga 21 (4 O, was 5 O) 2.28 9.2 22.3 22.3 22.8 0.72", "Zn 71 (5 O) 2.50 -22.6 -14.9 -15.1 -15.3 0.76", "Zn 54 (4 O) 2.52 22.6 15.0 15.3 15.3 0.46", "O 87 (Ga2Zn2) 2.61 3.21 1.78 1.76 1.88 0.73", "O 105 (Ga2Zn) 2.68 3.91 2.97 2.72 3.14 0.74", "O 108 (InGa2Zn, was Ga2Zn) 2.68 4.54 3.32 3.17 3.42 0.95", "Zn 48 (4 O) 2.69 23.7 30.7 31.3 31.3 0.80", "Ga 13 (4 O) 2.80 -20.2 16.9 16.9 17.5 0.93", "O 115 (InGa2) 2.81 5.14 4.87 4.48 5.14 0.59", "O 94 (InGaZn2) 2.89 -2.82 -3.00 -2.96 -3.11 0.20", "O 142 (Ga2Zn) 3.08 4.68 5.03 4.71 5.22 0.32", "O 83 (Ga2Zn2) 3.40 1.88 2.25 2.17 2.37 0.72", "O 88 (InGaZn) 3.41 6.60 6.66 6.24 6.89 0.36", "Ga 42 (4 O) 3.42 6.9 14.4 14.4 15.0 0.25", "Ga 32 (4 O) 3.44 7.5 -12.8 -12.8 -13.4 0.24", "Ga 30 (4 O) 3.46 12.9 16.1 16.1 16.8 0.48", "O 141 (Ga2Zn) 3.49 5.67 5.60 5.23 5.82 0.24", "O 137 (InGa2Zn, was InGaZn) 3.60 -3.63 -2.32 -2.19 -2.39 0.86", "Zn 69 (5 O) 3.62 -9.0 -13.1 -13.3 -13.5 0.88", "O 120 (InGaZn2) 3.64 4.30 3.60 3.39 3.76 0.37", "O 111 (Ga2Zn) 3.66 4.75 4.58 4.37 4.70 0.30", "In 5 (6 O) 3.74 177 -235 -233 -250 0.96", "Ga 24 (4 O) 3.80 -17.6 -18.5 -18.6 -19.1 0.55", "Ga 44 (5 O) 3.81 -16.4 -20.4 -20.7 -21.3 0.64", "O 117 (InGaZn2) 3.81 -2.58 2.74 2.58 2.87 0.73", "Zn 66 (4 O) 3.84 -22.1 29.8 30.4 -31.1 0.99", "O 121 (Ga2Zn2, was Ga2Zn) 3.92 4.47 2.47 2.40 2.49 0.40", "O 152 (InGa2) 3.99 5.44 5.44 5.05 5.67 0.34"]}, "run_times": ["r²SCAN ground state, with core levels and field gradients, in VASP, 2 runs (168 to 169 atoms): 758 to 1,169 s each on 16 vCPUs (AMD EPYC, Intel Xeon).", "LAK ground state, with core levels and field gradients, in VASP (169 atoms): 866 s on 16 vCPUs (AMD EPYC).", "HSE06 ground state, with core levels and field gradients, in VASP (169 atoms): 2,903 s on 16 vCPUs (Intel Xeon)."]}